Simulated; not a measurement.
{"formula": "Ti2RhIr5", "space_group": "Pbam", "property": "Mössbauer parameters", "of": {"nucleus": "193Ir"}, "method": {"name": "r²SCAN", "program": "dft", "known_error": "These runs use's own PAW data, which differ from the ground state's."}, "notes": ["Spin–orbit coupling is left out, which can move the gradients at and beside Ir. In our tests it moved some heavy elements' by next to nothing, and Bi's in Bi₂Se₃ by over half."], "structure": {"cell": {"a": 5.439, "b": 10.879, "c": 3.846}, "sites": [["Ti", "4g", 0.2497, 0.125, 0], ["Rh", "2b", 0, 0, 0.5], ["Ir", "2d", 0, 0.5, 0.5], ["Ir", "4g", 0.2498, 0.3747, 0], ["Ir", "4h", 0.0017, 0.7493, 0.5]], "relaxed_in": "r²SCAN", "starting_structure": "a calculated one from the Alexandria database"}, "values": {"sites": {"Ir1": {"isomer_shift_mm_per_s": 0.84, "quadrupole_splitting_mm_per_s": -0.9, "Vzz_1e21_V_per_m2": -5.77, "asymmetry": 0.32, "Vzz_axis": "at 29° to its shortest bond (to Ir)"}, "Ir2": {"isomer_shift_mm_per_s": 0.85, "quadrupole_splitting_mm_per_s": -0.76, "Vzz_1e21_V_per_m2": -4.86, "asymmetry": 0.23, "Vzz_axis": "along c"}, "Ir3": {"isomer_shift_mm_per_s": 0.8, "quadrupole_splitting_mm_per_s": -0.74, "Vzz_1e21_V_per_m2": -4.76, "asymmetry": 0.14, "Vzz_axis": "at 55° to its shortest bond (to Ir)"}}, "mean_isomer_shift_mm_per_s": 0.83}, "ground_state": {"method": "r²SCAN", "program": "dft", "energy_above_hull_meV_per_atom": 0, "magnetic_order": "none"}, "notes_on_the_results": {"notes": ["The parameters are for atoms at rest. Velocities are for the γ ray of 73 keV. The splitting has the sign of eQVzz, for the ground level's tabulated quadrupole moment Q of +751 mb (Stone, IAEA, INDC(NDS)-0833, 2021). A site's number counts its element's sites in the structure's order.", "By Löwdin's projections in the DFT code, Ir1's d orbitals hold 7.91 electrons, and dxy + dx²−y² − (dxz + dyz)/2 − dz² is +0.07, with z along the axis of Vzz; Ir2's d orbitals hold 7.91 electrons, and dxy + dx²−y² − (dxz + dyz)/2 − dz² is +0.08, with z along the axis of Vzz; Ir3's d orbitals hold 7.91 electrons, and dxy + dx²−y² − (dxz + dyz)/2 − dz² is +0.08, with z along the axis of Vzz. These counts move charge from anions to cations, so they compare only between sites with like neighbours, and to about 0.03 electron. A positive imbalance makes Vzz more positive, but uneven p orbitals, which aren't counted, often outweigh it.", "The isomer shift is against Ir metal, from the density at the nucleus by a straight line that is fitted to the measured shifts of 7 sites. So few sites make the known error itself unsure, and five of them are complex ions, which we calculated in salts of our own choice."]}, "run_times": {"this_property": ["r²SCAN single point with electric field gradients (16 atoms, 840 k-points): 1.7 min on 4 vCPUs (Intel Xeon).", "r²SCAN single point with electric field gradients on a coarser k-mesh as a check (16 atoms, 420 k-points): 2.3 min on 4 vCPUs (Intel Xeon).", "r²SCAN single point (16 atoms, 420 k-points): 21 s on 16 vCPUs (AMD EPYC).", "Together these used 21 vCPU-minutes."]}}